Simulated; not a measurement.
{"formula": "Zn3WN4", "space_group": "Pmn2_1", "property": "infrared spectrum", "method": {"name": "r²SCAN, from the harmonic vibrations at Γ and the Born charges", "program": "dft", "known_error": "In our tests of r²SCAN on 200 measured infrared and Raman lines of 41 crystals, half of the frequencies were within 1.6% and nine in ten within 7%, soft ones worst, but no intensity was compared with a measurement."}, "notes": ["By symmetry, the optical modes are 10A2, seen in Raman spectra alone; and 13A1 + 9B1 + 13B2, seen in both Raman and infrared spectra.", "The lines are at their harmonic, transverse frequencies. Stability away from Γ wasn't calculated. Only some are described one by one, mostly the strongest. Intensities are areas, averaged over directions and for a mole of the formula as it's written. A relative one has the largest as 100, and is null where symmetry forbids the line. Brackets give the direction of the field that is absorbed. Only the main shares of the kinetic energy are given. A line with no motion named may still stretch bonds.", "The values leave out spin–orbit coupling.", "The remaining notes are on the crystal's structure and ground state.", "The gap in r²SCAN is typically 20 to 30% too narrow, by our tests."], "caution": "Some of these results are doubtful; see the notes after them.", "structure": {"cell": {"a": 6.514, "b": 5.635, "c": 5.308}, "sites": [["Zn", "2a", 0, 0.1676, 0], ["Zn", "4b", 0.2486, 0.3324, 0.4992], ["W", "2a", 0, 0.83, 0.4999], ["N", "2a", 0, 0.1433, 0.6162], ["N", "2a", 0, 0.8292, 0.1496], ["N", "4b", 0.2366, 0.6735, 0.6158]], "relaxed_in": "r²SCAN", "starting_structure": "a calculated one from the Materials Project"}, "values": {"infrared_active_lines": 35, "strongest_line_cm-1": 694, "its_intensity_km_per_mol": 1933, "total_intensity_km_per_mol": 7884, "highest_polar_longitudinal_frequency_cm-1": 890, "lines": [{"frequency_cm-1": 103, "symmetry": "A2", "relative_intensity": null, "raman_active": true, "kinetic_energy": "W 48%, Zn 42%"}, {"frequency_cm-1": 444, "symmetry": "B1 (∥ a)", "relative_intensity": 24, "raman_active": true, "kinetic_energy": "N 91%"}, {"frequency_cm-1": 447, "symmetry": "A1 (∥ c)", "relative_intensity": 41, "raman_active": true, "kinetic_energy": "N 90%"}, {"frequency_cm-1": 450, "symmetry": "B2 (∥ b)", "relative_intensity": 28, "raman_active": true, "kinetic_energy": "N 91%"}, {"frequency_cm-1": 515, "symmetry": "B2 (∥ b)", "relative_intensity": 15, "raman_active": true, "kinetic_energy": "N 96%"}, {"frequency_cm-1": 694, "symmetry": "B1 (∥ a)", "relative_intensity": 100, "raman_active": true, "kinetic_energy": "N 91%", "motion": "stretches W–N"}, {"frequency_cm-1": 729, "symmetry": "A1 (∥ c)", "relative_intensity": 99, "raman_active": true, "kinetic_energy": "N 92%", "motion": "stretches W–N"}, {"frequency_cm-1": 756, "symmetry": "B2 (∥ b)", "relative_intensity": 39, "raman_active": true, "kinetic_energy": "N 92%", "motion": "stretches W–N"}, {"frequency_cm-1": 766, "symmetry": "B2 (∥ b)", "relative_intensity": 27, "raman_active": true, "kinetic_energy": "N 92%", "motion": "stretches W–N"}, {"frequency_cm-1": 889, "symmetry": "A1 (∥ c)", "relative_intensity": 0, "raman_active": true, "kinetic_energy": "N 100%", "motion": "stretches W–N"}], "all_absorbing_lines_cm-1": [109, 127, 132, 137, 142, 150, 167, 170, 171, 176, 198, 203, 217, 219, 225, 231, 417, 436, 444, 447, 450, 452, 485, 503, 515, 526, 529, 532, 694, 716, 729, 756, 766, 886, 889], "their_relative_intensities": [0, 0, 0, 0, 0, 1, 1, 0, 0, 3, 4, 7, 3, 8, 1, 0, 0, 0, 24, 41, 28, 0, 0, 0, 15, 2, 2, 1, 100, 0, 99, 39, 27, 0, 0]}, "ground_state": {"method": "r²SCAN", "program": "dft", "energy_above_hull_meV_per_atom": 0, "magnetic_order": "none"}, "notes_on_the_results": {"notes": ["The second strongest line, at 729 cm⁻¹, is 99% as strong as the strongest, so a small error could make them change places.", "The Born charges, as means over directions and each element's atoms, are 2.19 for Zn, 3.79 for W and −2.59 for N."]}, "run_times": {"this_property": ["r²SCAN DFPT Γ-point phonons, permittivity and Born charges with their ground state (16 atoms, 48 k-points, 288-point k-mesh for the field's response in a reduced basis): 4.0 min on 16 vCPUs (AMD EPYC)."]}}